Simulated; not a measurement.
{"formula": "KBaScCl6", "space_group": "P-31c", "property": "effective masses", "method": {"name": "r²SCAN+rVV10 without spin–orbit coupling or phonons, as the bare bands' conductivity masses, averaged over each edge's carriers at 300 K", "program": "The DFT code and BoltzTraP2 26.3.1"}, "notes": ["A carrier's mass is the harmonic mean over directions.", "The distance to the next band is the least at one k-point, among the states within 0.1 eV of the edge.", "A density-of-states mass gives the effective density of states at 300 K, and can lie under the conductivity mass where a band isn't parabolic.", "Values are capped at 50 mₑ. A heavier mass is only rough, and the interpolation's noise can make it far too light.", "The remaining notes are on the crystal's structure and ground state.", "The gap of a halide in r²SCAN+rVV10 is typically 25 to 35% too narrow, by our tests."], "caution": "Some of these results are doubtful; see the notes after them.", "values": {"electron_mass_mₑ": "over 50", "electron_masses_by_direction_mₑ": {"in the ab plane": "over 50", "along c": "over 50"}, "electron_density_of_states_mass_mₑ": 36, "effective_density_of_conduction_states_at_300_K_per_cm3": 5.5e+21, "conduction_bottom_at": "M", "distance_to_the_next_conduction_band_eV": 0.0, "hole_mass_mₑ": 2.9, "hole_masses_by_direction_mₑ": {"in the ab plane": 6.1, "along c": 1.4}, "hole_density_of_states_mass_mₑ": 3.5, "effective_density_of_valence_states_at_300_K_per_cm3": 1.7e+20, "valence_top_at": "Γ", "distance_to_the_next_valence_band_eV": 0.0}, "structure": {"cell": {"a": 7.423, "c": 11.676}, "sites": [["K", "2b", 0, 0, 0], ["Ba", "2c", "1/3", "2/3", 0.25], ["Sc", "2d", "2/3", "1/3", 0.25], ["Cl", "12i", 0.0577, 0.3911, 0.6278]], "relaxed_in": "r²SCAN+rVV10", "starting_structure": "a calculated one from the Alexandria database"}, "ground_state": {"method": "r²SCAN+rVV10", "program": "dft", "energy_above_hull_meV_per_atom": 57, "magnetic_order": "none"}, "notes_on_the_results": {"notes": ["The conduction band comes within 0.02 eV of its bottom at Γ too.", "Electrons, whose edge lies at M: 50 mₑ in the ab plane and 61 along c, with a harmonic mean of 53. Their band comes within 0.02 eV of that edge at Γ, where the gap counts as direct. Their density-of-states mass, with all bands and valleys, is 36.3 mₑ. Two bands meet at the edge, to within 5 meV.", "HSE06 puts a band edge in another valley, so the masses may differ from these."], "on_the_method": {"known_error": "We have no test on bands as narrow as its electrons', whose masses depend strongly on the functional, and whose real carriers often hop as small polarons, while in our tests the holes' masses of nine semiconductors were 13% off HSE06's."}}, "run_times": {"this_property": ["r²SCAN+rVV10 single point with band energies, 5 runs (18 atoms, 18 k-points): from 7 s (bands at 24 k-points) to 33 s (bands at 320 k-points) on 16 vCPUs (Intel Xeon), summing to 1.8 min.", "BoltzTraP2, band interpolation and Boltzmann transport (18 atoms, 12 bands, 385 irreducible k-points): 4 s on 4 vCPUs (AMD EPYC).", "Together these used 29 vCPU-minutes."]}}